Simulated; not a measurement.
{"step": "CH3C(O)CHC(CH2)O* → CH3CCHC(CH2)O* + O*", "face": "ScSi(010)", "about": "Part of a network of reactions for the thermal atomic layer deposition of ScSi on itself. The slab was cut from the crystal at rev-vdW-DF2's lattice (a = 3.975, b = 9.870, c = 3.658 Å), and is 7.6 Å thick, with its lowest 50% of atoms held and Sc and Si outermost. In rev-vdW-DF2 it had the lowest surface energy of 26 endings of 9 low-index faces that aren't polar, each in its smallest cell, at chemical potentials midway between those of the film's equilibria with its two neighbouring solids. In rev-vdW-DF2's tests of this slab with Cl, CO and an adatom, a finer k-mesh than the energies' moved an energy of adsorption by up to 0.01 eV (0.6%), a wider cell (where the site was the same) by 0.007 eV (0.3%), and more held layers by 0.02 eV (1.1%), where the percentages are of those energies' mean size. Its low work function can bring the program's warning of density in the vacuum, but 7.5 Å more vacuum moved the energies of HN(CH₃)₂, CH₃ and Br by at most 0.001 eV (0.1% of their binding).", "method": "Plane-wave PAW DFT in our DFT code. rev-vdW-DF2 made the structures and vibrations, from starts that learned potentials proposed, and r²SCAN+rVV10, optB88-vdW and RPBE are single points on those structures. optB88-vdW is close kin to rev-vdW-DF2, so their agreement shows little, and RPBE has no dispersion, so it binds large fragments too weakly. A star marks what is adsorbed. Each fragment is alone in its cell on a clean face, where a film that grows is crowded and rough. Energies are electronic, with no zero-point energy unless they say so. The slab is Sc32Si32, with its lowest 32 atoms held, in a cell of 1.16 nm² by 25 Å, with a dipole correction. Its k-mesh is 2×2 shifted for structures and 3×3 for energies, which are extrapolated from a Gaussian smearing of 0.2 eV. Each energy had a search for lower electronic states. rev-vdW-DF2's also tested for a magnet, and the other methods have spin only where it found one. Wavenumbers are with the slab held still, so by the reduced mass the stretch of a bond to one of its atoms is too low, by up to about half where that atom is much the lighter. Reactants and products are each at their lowest found, and apart, from runs that aren't among those timed here. Atoms count as bonded within 1.22 times the sum of their covalent radii plus 0.1 Å, and hollows of different stacking aren't told apart.", "search": "The learned potential PET-MAD began 18 scans and 40 guesses with the bonds half made, and refined the lowest, which it also tried at 24 other places. Another learned potential climbed from 32 copies of the lowest tops. DFT tried 3 of the lowest paths, and a lower one may exist. Moves between sites and conformers are taken to be faster than the step. One calculator jumped between all these structures, which is the likely cause of any warning on its trajectory's energy.", "known_errors": ["Against 15 barriers of small molecules on Ru, Rh, Ir and NiAl, derived from measurements (three are those of functionals that match molecular beams, one of them RPBE), the mean absolute error was 0.41 eV (46% of the mean size) in rev-vdW-DF2, 0.50 (55%) in r²SCAN+rVV10, 0.35 (39%) in optB88-vdW and 0.16 (18%) in RPBE. On average rev-vdW-DF2 put the 7 from the gas 0.56 eV (77%) too low, the 5 splittings on the surface 0.29 eV (31%) too low and the 3 recombinations 0.28 eV (22%) too high. In rev-vdW-DF2, 29 differences between them of over 0.2 eV (0.87 on average) were 58% off, and 86% had the right sign. So rev-vdW-DF2 missed our pass mark (0.2 eV and 25%, with differences under 50% off and 85% right in sign). RPBE met it. Trends between faces are barely tested. No measured case had a halogen, a precursor or a large ligand, or was on Mo or a silicide.", "A random 162 steps were searched again on PET-MAD alone, about three times as hard and from another seed. In rev-vdW-DF2 its top was over 0.1 eV lower (about 14% of a typical barrier) in 24, and that much higher in 11. Only 10 of the lower ones were converged saddles that lead to the products, and those were at most 0.5 eV lower.", "As a test of the program alone, VASP made r²SCAN+rVV10 single points on the same structures for 1099 steps of smaller fragments without spin. Its barriers differed from our DFT code's by a mean 0.004 eV (0.6% of their mean size), and by at most 0.03."], "outcome": "The top is a saddle that was converged on DFT's forces, with a negative curvature along its mode. DFT relaxations from its two sides gave the structures before and after it. Those could stop at 0.05 eV/Å, so either may be a shelf and no true minimum.", "top_above_the_reactants_eV": {"rev-vdW-DF2": 1.3, "r²SCAN+rVV10": 1.47, "optB88-vdW": 1.22, "RPBE": 1.66, "range": "0.44 eV, 31% of their mean size (0.25 eV without RPBE)"}, "reaction_energy_eV": {"rev-vdW-DF2": 0.06, "r²SCAN+rVV10": 0.15, "optB88-vdW": -0.05, "RPBE": 0.13, "range": "0.20 eV, of values near zero (0.20 eV without RPBE)", "signs": "differ"}, "rates": {"about": "By transition-state theory, at kT/h over the highest in free energy of the top and the two sides, with no tunnelling, diffusion or count of equivalent paths. Where two fragments meet, a constant is per site, and is to be multiplied by both coverages. The adsorbate's atoms vibrate harmonically on a rigid slab, with imaginary modes and those under 50 cm⁻¹ raised to that, which understates the entropy of what is loosely bound.", "°C": [200, 300, 400], "forward": {"rev-vdW-DF2_zero_point_change_to_the_top_eV": -0.08, "rev-vdW-DF2_prefactor_over_the_top_at_300_°C_per_s": "9.3e+11", "log10_rate_constant_per_s": {"rev-vdW-DF2": [-1.1, 1.3, 2.9], "r²SCAN+rVV10": [-2.8, -0.2, 1.7], "optB88-vdW": [-0.2, 2.0, 3.5], "RPBE": [-4.9, -1.9, 0.2], "range": [4.7, 3.9, 3.3], "range_without_RPBE": [2.6, 2.2, 1.8]}}, "backward": {"rev-vdW-DF2_zero_point_change_to_the_top_eV": 0.01, "rev-vdW-DF2_prefactor_over_the_top_at_300_°C_per_s": "1.5e+12", "log10_rate_constant_per_s": {"rev-vdW-DF2": [-1.2, 1.1, 2.8], "r²SCAN+rVV10": [-2.0, 0.5, 2.2], "optB88-vdW": [-1.5, 0.9, 2.6], "RPBE": [-4.3, -1.4, 0.6], "range": [3.1, 2.5, 2.2], "range_without_RPBE": [0.8, 0.6, 0.6]}}}, "in_rev-vdW-DF2": {"apart": {"CH3C(O)CHC(CH2)O*": "C to 1 Sc; O to 1 Sc (×2)", "CH3CCHC(CH2)O*": "C to 1 Sc (×2); O to 1 Sc; C to 2 Sc", "O*": "O to 2 Sc"}, "along_the_path": {"before": {"eV_against_the_top_on_the_structures_mesh": -0.85, "parting_C8–O13_Å": 1.33, "bonded": "C to 1 Sc (×2); O to 2 Sc (×2)"}, "top": {"eV_against_the_top_on_the_structures_mesh": 0.0, "parting_C8–O13_Å": 1.96, "bonded": "C to 1 Sc (×3); O to 2 Sc (×2); C to 2 Sc"}, "after": {"eV_against_the_top_on_the_structures_mesh": -0.93, "parting_C8–O13_Å": 3.26, "bonded": "C to 1 Sc (×3); O to 2 Sc; C to 2 Sc; O to 2 Sc and 1 Si"}}, "at_the_top": {"bonds_to_the_slab_Å": {"C1–Sc(s)": [2.51], "C4–Sc(s)": [2.46], "O5–Sc(s)": [2.07, 2.18], "C6–Sc(s)": [2.62], "C8–Sc(s)": [2.31, 2.46], "O13–Sc(s)": [1.97, 2.02]}, "own_bonds_Å": {"C1–C4": 1.4, "C4–O5": 1.36, "C4–C6": 1.45, "C6–C8": 1.42, "C8–C9": 1.51}, "bader_charge_e": -2.52, "bader_charges_e": {"C1": -0.24, "C4": 0.47, "O5": -1.2, "C6": -0.2, "C8": -0.28, "C9": 0.01, "O13": -1.07}, "work_function_eV": {"clean": 2.93, "with_it": 3.35}, "d_band_centre_of_the_bonded_atoms_when_clean_eV": 1.38, "largest_move_of_a_slab_atom_Å": 1.05, "wavenumbers_cm-1": "374i 119 142 163 201 224 240 253 275 312 334 409 434 456 526 589 603 646 703 756 863 933 965 992 1032 1208 1245 1286 1340 1383 1391 1443 1470 2820 2936 2960 2986 3021 3122", "structure_Å": "C1 0.00 0.00 2.53; H2 -0.15 -1.03 2.85; H3 -0.77 0.73 2.78; C4 1.29 0.47 2.28; O5 1.31 1.75 1.79; C6 2.52 -0.27 2.48; H7 2.50 -0.82 3.43; C8 3.81 0.02 1.95; C9 4.97 -0.26 2.88; H10 4.99 -1.34 3.13; H11 5.96 -0.06 2.42; H12 4.91 0.33 3.81; O13 4.10 1.94 1.67; Sc(s) 0.07 0.93 0.19; Sc(s) 2.66 2.94 0.78; Sc(s) 3.00 -1.57 0.25; Sc(s) 5.15 0.90 0.30"}}, "notes_on_the_results": {"doubts": ["The top moves an atom of the slab by 1.05 Å, so it doesn't simply lie on the face as that was cut."]}, "run_times": ["a search for a fragment's poses with the learned potential PET-MAD (77 atoms): 841 s on 16 vCPUs (AMD EPYC).", "a search for a step's saddles with the learned potential PET-MAD (77 atoms): 501 s on 16 vCPUs (AMD EPYC).", "rev-vdW-DF2 search for a saddle and its ends in our DFT code, with the learned potential PET-MAD choosing the steps (77 atoms): 1,412 s on 16 vCPUs (AMD EPYC).", "rev-vdW-DF2 relaxation of a slab in our DFT code (64 atoms): 66 s on 16 vCPUs (Intel Xeon).", "rev-vdW-DF2 single point on a slab in our DFT code, with a search for lower electronic states, 3 runs (64 to 77 atoms): 26 to 242 s each on 16 vCPUs (AMD EPYC, Intel Xeon).", "r²SCAN+rVV10 single point on a slab in our DFT code, with a search for lower electronic states, 2 runs (64 to 77 atoms): 99 to 100 s each on 16 vCPUs (AMD EPYC).", "optB88-vdW single point on a slab in our DFT code, with a search for lower electronic states, 2 runs (64 to 77 atoms): 34 to 67 s each on 16 vCPUs (AMD EPYC).", "RPBE single point on a slab in our DFT code, with a search for lower electronic states, 2 runs (64 to 77 atoms): 35 to 48 s each on 16 vCPUs (AMD EPYC, Intel Xeon).", "searches for saddles and their ends with a learned potential, and not DFT (77 atoms): 27 s on one shared H100.", "rev-vdW-DF2 force constants of an adsorbate by finite differences in our DFT code, 3 runs (77 atoms): 261 to 324 s each on 16 vCPUs (AMD EPYC)."]}